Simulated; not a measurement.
{"formula": "FeAs2", "space_group": "Pnnm", "property": "self-trapping of a carrier as a small polaron", "of": {"carrier": "hole"}, "method": {"name": "r²SCAN supercell at one k-point, searched from several distortions in PBEsol, with the carrier's self-interaction avoided by taking its energy from an orbital of the distorted, neutral cell and its forces from a run with a twentieth of it", "program": "VASP 6.6.1, with our DFT code for the permittivities", "known_error": "In 34 cases in oxides and halides, of which only three were free holes, it agreed with measurement on whether a carrier traps itself."}, "structure": {"cell": {"a": 5.25, "b": 5.966, "c": 2.873}, "sites": [["Fe", "2a", 0, 0, 0], ["As", "4g", 0.1787, 0.363, 0]], "relaxed_in": "r²SCAN", "starting_structure": "a measured one from the Crystallography Open Database"}, "values": {"trapping_energy_eV": 0.0}, "ground_state": {"method": "r²SCAN", "program": "our DFT code", "energy_above_hull_meV_per_atom": 0, "magnetic_order": "none"}, "notes_on_the_results": {"notes": ["The supercell has 48 atoms, and its images lie 9.8 Å apart. In that cell, at one mean-value k-point, away from Γ, VASP relaxed six starting distortions with PBEsol, in which none bound the hole, and then the likeliest of them with r²SCAN. In r²SCAN, at that k-point, the undistorted cell's highest filled orbital is 84% on Fe and 16% on As, counting only what lies within spheres about the atoms.", "No self-trapped hole was found. From the likeliest starting structure it spread too far to count as localised in both functionals, even when the forces that it exerts on the atoms were artificially increased. So the trapping energy is given as 0. A large polaron, wider than the cell, isn't ruled out.", "A starting distortion around a single atom was calculated for Fe and As. The ions of Fe are kept low-spin, and the method hasn't been tested on them.", "The remaining notes are on the crystal's structure and ground state.", "At its size, the gap in r²SCAN is typically 20 to 40% too narrow, by our tests, and can be under half the real one."]}, "run_times": {"this_property": ["Our DFT code, r²SCAN single point (6 atoms, 108 k-points): 5 s on 4 vCPUs (AMD EPYC).", "Our DFT code, r²SCAN DFPT Γ-point phonons, permittivity and Born charges with their ground state (6 atoms, 440 k-points, further k-points of its own for the field's response): 33 s on 16 vCPUs (AMD EPYC)."]}}